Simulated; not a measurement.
{"fragment": "SiCl3", "formula": "SiCl3", "covered_by": "Pt*, 16 in the cell, or 10.1 a nm²", "face": "PtSi(011)", "about": "Part of a network of reactions for the thermal atomic layer deposition of PtSi on itself. The slab was cut from the crystal at rev-vdW-DF2's lattice (a = 5.657, b = 3.626, c = 5.967 Å), and is 8.2 Å thick, with its lowest 50% of atoms held and Si outermost. In rev-vdW-DF2 it had the lowest surface energy of 37 endings of 9 low-index faces that aren't polar, each in its smallest cell, at chemical potentials midway between those of the film's equilibria with its two neighbouring solids. In rev-vdW-DF2's tests of this slab with Cl, CO and an adatom, a finer k-mesh than the energies' moved an energy of adsorption by up to 0.02 eV (1.4%), and more held layers by 0.11 eV (9.7%), where the percentages are of those energies' mean size.", "method": "Plane-wave PAW DFT in our DFT code. rev-vdW-DF2 made the structures and vibrations, from starts that learned potentials proposed, and r²SCAN+rVV10, optB88-vdW and RPBE are single points on those structures. optB88-vdW is close kin to rev-vdW-DF2, so their agreement shows little. RPBE has no dispersion, so it binds large fragments too weakly, to the slab and to each other. A star marks what is adsorbed. Energies are electronic, with no zero-point energy unless they say so. PET-MAD ran with D3 dispersion. The slab is Pt48Si48, with its lowest 48 atoms held, in a cell of 1.58 nm² by 25 Å, with a dipole correction. Its k-mesh is 2×2 shifted for structures and 2×2 shifted for energies, which are extrapolated from a Gaussian smearing of 0.2 eV. Each energy had a search for lower electronic states. rev-vdW-DF2's also tested for a magnet, and the other methods have spin only where it found one. In a bond or a structure the slab's atoms are marked (s) and the layer's (l), and z is from the slab's highest atom under the layer alone. Atoms count as bonded within 1.22 times the sum of their covalent radii plus 0.1 Å, and hollows of different stacking aren't told apart. Wavenumbers are with the slab held still, so by the reduced mass the stretch of a bond to one of its atoms is too low, by up to about half where that atom is much the lighter. The layer is held still too, so the stretch of a heavy atom's bond to one of its light atoms can be several times too low. The layer serves as the surface. Its atoms stay near their places in the lowest arrangement found in which all touch the slab, and none of the slab's moves by over about 1.8 Å. Each energy is taken against that layer alone. Whatever the equation names is added to the whole layer. Whether such a layer would form, or last at a process's temperature, isn't tested here.", "the_layer_alone_in_rev-vdW-DF2": {"copies_by_their_bonds": {"Pt to 2 Pt and 2 Si": 5, "Pt to 1 Pt and 2 Si": 4, "Pt to 3 Pt and 2 Si": 3, "Pt to 2 Si": 3, "Pt to 2 Pt and 1 Si": 1}, "contacts_of_bonding_length_between_copies": {"Pt–Pt": 24}, "it_rebuilds_the_face": "It moves atoms of the slab by up to about 1.8 Å."}, "known_errors": ["Against 9 binding energies of H, O and small molecules on Ru, Rh and Ir, derived from measurements, the mean absolute error was 0.33 eV (29% of the mean size) in rev-vdW-DF2, 0.49 (43%) in r²SCAN+rVV10, 0.33 (29%) in optB88-vdW and 0.29 (25%) in RPBE. In rev-vdW-DF2, all of them were too strong. RPBE's error is mostly that of NH₃ and two alkanes, which it binds too weakly or not at all. In rev-vdW-DF2, 7 differences between them of over 0.2 eV (0.61 on average) were 25% off, and 100% had the right sign. So rev-vdW-DF2 missed our pass mark (0.2 eV and 25%, with differences under 50% off and 85% right in sign). Trends between faces are barely tested. No measured case had a halogen, a precursor or a large ligand, or was on Mo or a compound.", "That check is of clean faces. Among spectators only two values were checked, water's binding among O on Ru and CO's barrier to burning among O on Rh (with 0.44 of a layer, against the measured 0.5), and the mean absolute error was 0.18 eV (20% of the mean size) in rev-vdW-DF2, 0.33 (37%) in r²SCAN+rVV10, 0.18 (21%) in optB88-vdW and 0.27 (30%) in RPBE. These are too few for a pass.", "A lower arrangement may exist. A fragment that is no step's reactant has seldom had such a start.", "Of 161 random states and tops on covered faces, a search twice as long from another seed found one lower by over 0.1 eV for 29 (18%), by 1.12 eV at most, and only a higher one for 25. It found one for 1 of the 2 that had none.", "In 14 random cases with no spin in the narrower cells, VASP's r²SCAN+rVV10 gave the saddles' heights over their two ends within 0.008 eV of this program's on average (1.0% of their mean size), and 0.04 eV at worst."], "search": "The learned potential PET-MAD relaxed 112 starts, and then 64 changes to the lowest. Another learned potential relaxed the lowest again, with more starts. DFT relaxed 5 of the proposed structures.", "reaction": "3 HCl(g) + SiH4(g) → SiCl3* + 3.5 H2(g)", "its_energy_eV": {"covered": {"rev-vdW-DF2": -4.54, "r²SCAN+rVV10": -5.01, "optB88-vdW": -4.58, "RPBE": -3.1, "range": "1.91 eV, 44% of their mean size (0.47 eV without RPBE)", "signs": "agree"}, "clean": {"rev-vdW-DF2": -3.49, "r²SCAN+rVV10": -3.76, "optB88-vdW": -3.63, "RPBE": -2.57}}, "rise_from_the_clean_face_eV": {"rev-vdW-DF2": -1.05, "r²SCAN+rVV10": -1.25, "optB88-vdW": -0.95, "RPBE": -0.53, "range": "0.72 eV, 76% of their mean size (0.30 eV without RPBE)", "signs": "agree"}, "in_rev-vdW-DF2": {"bonded": "Cl to 1 Pt (×2); Si to 2 Pt", "bonded_on_the_clean_face": "Si to 1 Si", "bonds_to_the_slab_Å": {"Cl1–Pt(l)": [2.46], "Si2–Pt(l)": [2.31, 2.7], "Cl3–Pt(l)": [2.47]}, "own_bonds_Å": {"Cl1–Si2": 2.31, "Si2–Cl3": 2.21, "Si2–Cl4": 2.07}, "bader_charge_e": 0.17, "bader_charges_e": {"Cl1": -0.55, "Si2": 2.03, "Cl3": -0.6, "Cl4": -0.7}, "work_function_eV": {"the_layer_alone": 5.36, "with_it": 5.37}, "wavenumbers_cm-1": "58 67 85 108 124 161 172 201 244 272 384 533", "structure_Å": "Cl1 0.00 0.00 2.95; Si2 1.10 -1.71 1.85; Cl3 2.90 -0.44 1.75; Cl4 1.45 -2.84 3.55; Pt(l) -0.41 1.64 1.17; Pt(l) 2.01 -3.60 0.15; Pt(l) -0.32 -2.29 0.12; Pt(l) 3.49 0.59 -0.42"}, "doubts": ["Some of these results are doubtful; see the notes after them."], "notes_on_the_results": {"doubts": ["In rev-vdW-DF2 1 of 5 starts of SiCl3* didn't stay as they were. The lowest of those became SiCl2* + Cl*, 0.07 eV below the given state, which may be short-lived."]}, "run_times": ["a search for a fragment's layers with the learned potential PET-MAD (128 atoms): 9,086 s on 16 vCPUs (AMD EPYC).", "anneals by molecular dynamics, and relaxations with a learned potential, and not DFT (112 atoms): 109 s on one shared H100.", "relaxations with a learned potential, and not DFT, 2 runs (112 to 116 atoms): 4 to 26 s each on one shared H100.", "rev-vdW-DF2 relaxation of a slab in our DFT code, 10 runs (112 to 116 atoms): 118 to 744 s each on 16 vCPUs (AMD EPYC, Intel Xeon).", "rev-vdW-DF2 single point on a slab in our DFT code, with a search for lower electronic states, 3 runs (112 to 116 atoms): 47 to 1,211 s each on 16 vCPUs (AMD EPYC, Intel Xeon).", "a search for a fragment's poses with the learned potential PET-MAD (116 atoms): 520 s on 16 vCPUs (Intel Xeon).", "r²SCAN+rVV10 single point on a slab in our DFT code, with a search for lower electronic states, 2 runs (112 to 116 atoms): 253 to 276 s each on 16 vCPUs (AMD EPYC).", "optB88-vdW single point on a slab in our DFT code, with a search for lower electronic states, 2 runs (112 to 116 atoms): 51 to 76 s each on 16 vCPUs (AMD EPYC).", "RPBE single point on a slab in our DFT code, with a search for lower electronic states, 2 runs (112 to 116 atoms): 57 to 135 s each on 16 vCPUs (AMD EPYC, Intel Xeon).", "rev-vdW-DF2 force constants of an adsorbate by finite differences in our DFT code (116 atoms): 829 s on 16 vCPUs (AMD EPYC)."]}